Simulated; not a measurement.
{"formula": "BaSi6", "space_group": "Im-3m", "property": "electric field gradients and quadrupole couplings", "method": {"name": "r²SCAN", "program": "dft", "known_error": "In our tests on 74 crystals, 83 quadrupole couplings of various elements lay typically 10% from the measured ones, and within 25% four times in five, though small ones can be far off."}, "notes": ["The gradients are for atoms at rest. Vzz is the tensor's principal value of largest size."], "caution": "Some of these results are doubtful; see the notes after them.", "values": {"sites": {"Ba": {"Vzz_1e21_V_per_m2": 0.0}, "Si": {"Vzz_1e21_V_per_m2": -0.94, "asymmetry": 0.0, "Vzz_axis": "along ⟨100⟩"}}}, "structure": {"cell": {"a": 6.744}, "sites": [["Ba", "2a", 0, 0, 0], ["Si", "12d", 0.25, 0, 0.5]], "relaxed_in": "r²SCAN", "starting_structure": "a calculated one from the Alexandria database"}, "ground_state": {"method": "r²SCAN", "program": "dft", "energy_above_hull_meV_per_atom": 76, "magnetic_order": "none"}, "notes_on_the_results": {"notes": ["At Si, a coarser mesh of k-points changes the gradient by 6%.", "Among the atoms of Si, Vzz lies along 3 different directions.", "By Löwdin's projections, Si's p orbital along the axis of Vzz holds 0.91 electrons, and the two across it 0.96 each on average. These counts move charge from anions to cations, so they compare only between sites with like neighbours, and to about 0.03 electron. In our tests an imbalance of under 0.2 electron followed the gradient poorly."]}, "run_times": {"this_property": ["r²SCAN single point with electric field gradients, 2 runs (7 atoms): 6 s (11×11×11 k-mesh) and 7 s (14×14×14 k-mesh) on 4 vCPUs (Intel Xeon).", "r²SCAN single point (7 atoms, 9×9×9 k-mesh): 5 s on 4 vCPUs (Intel Xeon).", "Together these used 72 vCPU-seconds."]}}